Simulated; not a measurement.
{"formula": "Y5CTe5", "space_group": "C2/m", "property": "relaxed structure and formation energy", "method": {"name": "r²SCAN+rVV10", "program": "dft"}, "notes": ["A learned potential took the relaxation's first steps, and DFT finished it. No distortion of lower symmetry was looked for, except any that an order of spins or orbitals brings, so the crystal may be unstable against one.", "The values with spin–orbit coupling rest on a further run, with no atom moved. All the others leave it out.", "The hull is built from a list of measured and predicted phases of these elements, in the same method. Most of those were relaxed by a learned potential and then loosely by DFT, which in a few left the potential's cell as it was.", "In our tests the cohesive energies of 22 transition metals missed by 0.4 eV per atom on average, and a compound carries its elements' errors in proportion.", "The states at the Fermi level are averaged over about 0.1 eV.", "A label such as Y1 counts that element's sites, in the structure's order.", "Our list of phases has no other structure of this formula, so none was compared."], "structure": {"cell": {"a": 13.335, "b": 5.993, "c": 8.364, "beta": 109.26}, "sites": [["Y", "2a", 0, 0, 0], ["Y", "4i", 0.3562, 0, 0.1405], ["Y", "4i", 0.3591, 0, 0.7135], ["C", "2b", 0, 0.5, 0], ["Te", "2d", 0, 0.5, 0.5], ["Te", "4i", 0.1597, 0, 0.8151], ["Te", "4i", 0.1792, 0, 0.3349]], "relaxed_in": "r²SCAN+rVV10", "before_relaxation": {"source": "a calculated one from the Alexandria database", "space_group": "C2/m", "cell": {"a": 13.4, "b": 6.031, "c": 8.424, "beta": 109.31}, "sites": [["Y", "2a", 0, 0, 0], ["Y", "4i", 0.3564, 0, 0.1392], ["Y", "4i", 0.36, 0, 0.715], ["C", "2b", 0, 0.5, 0], ["Te", "2d", 0, 0.5, 0.5], ["Te", "4i", 0.1594, 0, 0.8136], ["Te", "4i", 0.1801, 0, 0.3343]]}}, "values": {"formation_energy_eV_per_atom": -1.409, "energy_above_hull_meV_per_atom": 79, "cohesive_energy_eV_per_atom": 5.22, "band_gap_eV": 0.0, "states_at_fermi_level_per_eV_per_atom": 0.26, "unenhanced_sommerfeld_coefficient_mJ_per_K2_per_mol_of_atoms": 0.62, "density_g_per_cm3": 5.76, "volume_Å3_per_atom": 28.68, "magnetic_order": "none", "formation_energy_with_spin_orbit_eV_per_atom": -1.402, "band_gap_with_spin_orbit_eV": 0.0, "states_at_fermi_level_with_spin_orbit_per_eV_per_atom": 0.26, "dimensions_of_bonding": 3, "is_polar": false, "nearest_neighbours_Å": {"Y–C": 2.51, "Y–Te": 2.99}, "neighbours": {"Y1": "2 C at 3.00 Å and 4 Te at 3.02 Å [YC₂Te₄ octahedron]", "Y2 and Y3": "1 C at 2.51 to 2.56 Å, 5 Te at 2.99 to 3.28 Å and 2 Y at 3.58 Å [YCTe₅ octahedron, angles 80 to 100°]", "C": "6 Y (2 at 2.51, 2 at 2.56 and 2 at 3.00 Å)", "Te1": "4 Y at 2.99 Å", "Te2": "5 Y at 3.02 to 3.09 Å", "Te3": "5 Y (1 at 3.02, 2 at 3.04 and 2 at 3.28 Å)"}, "lowest_mixture_of_other_formulas": [{"formula": "Y5Te6", "space_group": "C2/m", "share_of_atoms": 0.714, "formation_energy_eV_per_atom": -1.663, "structure_is_from": "Alexandria"}, {"formula": "Y2CTe", "space_group": "P6_3/mmc", "share_of_atoms": 0.156, "formation_energy_eV_per_atom": -1.118, "structure_is_from": "OQMD"}, {"formula": "Y2C2Te", "space_group": "Cmcm", "share_of_atoms": 0.13, "formation_energy_eV_per_atom": -0.974, "structure_is_from": "our own calculations"}], "energy_above_that_mixture_meV_per_atom": 79}, "notes_on_the_results": {"notes": ["Through its 2 C and 4 Te, Y1 shares edges with 10 Y, and corners with 6 Y (Y–C/Te–Y 166 to 180°). Through its 1 C and 5 Te, Y2 shares edges with 10 Y, and corners with 4 Y (Y–C/Te–Y 162 to 180°). Through its 1 C and 5 Te, Y3 shares edges with 9 Y, and corners with 6 Y (Y–C/Te–Y 160 to 180°).", "The formation energy is relative to hcp Y (ferromagnetic in r²SCAN+rVV10, unlike the real metal; the moments lower that metal by about 40 meV per Y atom), graphite and trigonal Te.", "No lower state came from starting with parallel spins.", "Its Fermi level lies about 0.7 eV above a gap of about 0.4 eV, with 1 electron between them for every 11 atoms."], "on_the_method": {"known_error": "On compounds with a large volume per atom in our tests, it missed measured formation enthalpies by 0.06 eV per atom and volumes by 1.7% on average. Its competing phases and elements may have used any of our builds. Put on one zero, their energies agreed within 0.13 meV per atom in nine of ten, but about one magnetic run in fifty ended in another state."}}, "run_times": {"relaxation_and_ground_state": ["The learned potential PET-MAD, first guess at the structure, which DFT may not use (11 atoms): 11 s on 4 vCPUs (Intel Xeon).", "r²SCAN+rVV10 single point (11 atoms, 36 k-points, spin-polarised): 31 s on 4 vCPUs (Intel Xeon).", "r²SCAN+rVV10 single point, 4 runs (11 atoms): from 5 s (120 k-points, light settings) to 14 s (288 k-points) on 16 vCPUs, summing to 33 s.", "r²SCAN+rVV10 relaxation (11 atoms, 135 k-points, 5 steps): 20 s on 16 vCPUs (Intel Xeon).", "r²SCAN+rVV10 single point with band energies (11 atoms, 180 k-points, bands at 206 k-points): 13 s on 16 vCPUs (AMD EPYC).", "r²SCAN+rVV10 single point with density of states (11 atoms, 60 k-points, 480-point k-mesh for the density of states): 15 s on 16 vCPUs (AMD EPYC).", "r²SCAN+rVV10+SOC single point with density of states (11 atoms, 60 k-points, 480-point k-mesh for the density of states): 25 s on 16 vCPUs (AMD EPYC).", "Together these used 31 vCPU-minutes."]}}